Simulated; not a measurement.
{"material": "amorphous Nd₀.₈B₀.₂O₁.₂₉N₀.₁₄ on Ge", "family": "amorphous insulators on silicon, germanium and other cubic channels", "design": {"channel": "Ge", "host": "Nd", "guest": "B", "share": 0.2, "nitrogen": 0.1}, "what": "one periodic stack of amorphous Nd₀.₈B₀.₂O₁.₂₉N₀.₁₄ and Ge(001), with two interfaces", "formula": "Nd40B10Ge88N8O79", "method": "A stack is periodic, with two abrupt interfaces on Ge(001), and has no native oxide, interlayer, hydrogen or fixed charge. The insulator has just enough extra anions to take the electrons of the faces' cut bonds. The insulator was melted and quenched between the faces by the learned potential PET-MAD, with every mass set to 25 u, under restraints that keep the channel whole, its back bonds free of anions, the anions apart and the film unpolarised. Then r²SCAN relaxed it for up to about eight steps at one k-point, with the channel's inner planes held, and lined up the two sides by the potentials at their atoms. The insulator's edges are medians over 6 cells of the glass alone, which PET-MAD quenched and r²SCAN relaxed. They are from PBE0 with 1/ε∞ of exact exchange, in one snapshot of PET-MAD's zero-point and 300 K vibrations. The channel's edges are HSE06's at r²SCAN's lattice, with the valence edge raised as spin–orbit coupling raises r²SCAN's. The code is our DFT code, but for the channel's lattice and spin–orbit shift and the glass's ε∞, which are VASP's.", "check_against_measurements": {"summary": "This method failed its check, against internal photoemission from one group on 12 channels and photoemission from seven groups on silicon. Between channels, a change in the insulator's conduction edge over the channel's valence edge was 0.68 eV off (root mean square), where 0.5 was allowed and predicting no change gives 0.70. A change of insulator was 0.69 eV off for electrons, against 0.64, and 0.87 for holes, against 0.92. Without silica, both were about twice as far off as predicting no change. Against internal photoemission, the conduction edges of insulators other than silica lay 0.5 eV too low on silicon, on average, and 0.5 eV too high on germanium. Barriers for holes were 0.7 eV too high on average, and Al₂O₃'s and HfO₂'s on silicon 0.9 to 2.3 eV too high. Nine of the alloy channels weren't compared, SiGe among them. The channel's gap, which the barrier for electrons subtracts, is unchecked, as are the density, the permittivity and the bonds.", "properties": {}}, "known_limit": "Where our DFT code holds a lanthanide's 4f shell in the core, it uses pslibrary's PAW files with an added f projector. That projector was set by agreement with VASP, so a repeat in VASP isn't wholly independent.", "caveats": ["The potential feels no long-range field, and it sets where the ions near the interface end up, and so the interface's dipole. Melting eight pairs again in r²SCAN moved their mean barriers by up to 0.7 eV, and the standard errors leave that out.", "A stack has a gap if r²SCAN gives it over 0.3 eV at its one k-point. The others are averaged in, and the mean is unsound if they are the majority.", "The learned potential treated Nd as La. DFT has Nd with its 4f shell in the core, so the edges leave out any 4f levels.", "By our own rule, a cell is partly crystallised if its cations' strongest Bragg peak is over half a perfect crystal's. Glassy ones have 0.15 to 0.4 of it, and some lie between.", "The hybrid's gaps of these glasses can miss those of real films by about 2 eV either way. Silica's is 9.9 eV against a measured 8.9 (Afanas'ev and Stesmans, 2000)."], "this_stack": {"electron_barrier_ev": null, "hole_barrier_ev": null, "r2scan_gap_at_one_k_point_ev": 0.133}, "mean_of_all_stacks": {"electron_barrier_ev": null, "hole_barrier_ev": null, "percent_with_a_gap": 40.0}, "partly_crystallised": false, "strongest_bragg_peak_of_the_cations": 0.165, "mean_atom_of_the_channel_faces": {"bonds_to_insulator_anions": 1.875, "bonds_to_insulator_cations": 0.0, "bonds_along_the_face": 0.125, "share_with_under_four_bonds": 0.062}, "largest_force_left_ev_angstrom": 0.301, "quench_ps": 13.8, "structure_from_learned_potential": {"lattice_angstrom": [[11.361, 0.0, 0.0], [0.0, 11.361, 0.0], [0.0, 0.0, 33.587]], "sites_fractional": [["Ge", 0.0303, 0.0189, 0.4239], ["Ge", 0.2332, 0.2458, 0.4274], ["Ge", 0.0242, 0.5107, 0.4295], ["Ge", 0.2469, 0.7251, 0.4248], ["Ge", 0.517, 0.0315, 0.4226], ["Ge", 0.7224, 0.251, 0.4221], ["Ge", 0.5484, 0.5276, 0.4202], ["Ge", 0.7542, 0.7384, 0.4324], ["Ge", 0.1241, 0.3767, 0.3822], ["Ge", 0.3729, 0.1343, 0.3817], ["Ge", 0.1338, 0.8715, 0.3819], ["Ge", 0.3862, 0.6237, 0.38], ["Ge", 0.6341, 0.3845, 0.3743], ["Ge", 0.8771, 0.1322, 0.3859], ["Ge", 0.6316, 0.8705, 0.385], ["Ge", 0.8813, 0.629, 0.3855], ["Ge", 0.9996, 0.251, 0.3401], ["Ge", 0.2532, 0.0022, 0.3393], ["Ge", 0.0021, 0.7515, 0.3401], ["Ge", 0.2538, 0.4994, 0.3395], ["Ge", 0.4995, 0.2547, 0.3381], ["Ge", 0.7527, 0.0018, 0.3419], ["Ge", 0.5031, 0.7561, 0.339], ["Ge", 0.763, 0.5093, 0.3375], ["Ge", 0.125, 0.125, 0.296], ["Ge", 0.375, 0.375, 0.296], ["Ge", 0.125, 0.625, 0.296], ["Ge", 0.375, 0.875, 0.296], ["Ge", 0.625, 0.125, 0.296], ["Ge", 0.875, 0.375, 0.296], ["Ge", 0.625, 0.625, 0.296], ["Ge", 0.875, 0.875, 0.296], ["Ge", 0.0, 0.0, 0.2537], ["Ge", 0.25, 0.25, 0.2537], ["Ge", 0.0, 0.5, 0.2537], ["Ge", 0.25, 0.75, 0.2537], ["Ge", 0.5, 0.0, 0.2537], ["Ge", 0.75, 0.25, 0.2537], ["Ge", 0.5, 0.5, 0.2537], ["Ge", 0.75, 0.75, 0.2537], ["Ge", 0.125, 0.375, 0.2114], ["Ge", 0.375, 0.125, 0.2114], ["Ge", 0.125, 0.875, 0.2114], ["Ge", 0.375, 0.625, 0.2114], ["Ge", 0.625, 0.375, 0.2114], ["Ge", 0.875, 0.125, 0.2114], ["Ge", 0.625, 0.875, 0.2114], ["Ge", 0.875, 0.625, 0.2114], ["Ge", 0.0, 0.25, 0.1691], ["Ge", 0.25, 0.0, 0.1691], ["Ge", 0.0, 0.75, 0.1691], ["Ge", 0.25, 0.5, 0.1691], ["Ge", 0.5, 0.25, 0.1691], ["Ge", 0.75, 0.0, 0.1691], ["Ge", 0.5, 0.75, 0.1691], ["Ge", 0.75, 0.5, 0.1691], ["Ge", 0.125, 0.125, 0.1268], ["Ge", 0.375, 0.375, 0.1268], ["Ge", 0.125, 0.625, 0.1268], ["Ge", 0.375, 0.875, 0.1268], ["Ge", 0.625, 0.125, 0.1268], ["Ge", 0.875, 0.375, 0.1268], ["Ge", 0.625, 0.625, 0.1268], ["Ge", 0.875, 0.875, 0.1268], ["Ge", 0.9973, 0.0058, 0.0851], ["Ge", 0.253, 0.2461, 0.0817], ["Ge", 0.011, 0.4966, 0.0807], ["Ge", 0.2471, 0.7527, 0.0849], ["Ge", 0.5045, 0.9997, 0.0849], ["Ge", 0.746, 0.253, 0.0835], ["Ge", 0.4978, 0.5051, 0.0841], ["Ge", 0.7582, 0.7415, 0.083], ["Ge", 0.1323, 0.364, 0.0347], ["Ge", 0.3952, 0.1307, 0.0395], ["Ge", 0.1316, 0.8945, 0.0425], ["Ge", 0.3502, 0.6088, 0.0431], ["Ge", 0.639, 0.3956, 0.0404], ["Ge", 0.8594, 0.1143, 0.043], ["Ge", 0.6305, 0.873, 0.0455], ["Ge", 0.8944, 0.6288, 0.0362], ["Ge", 0.9701, 0.2374, 0.9981], ["Ge", 0.2865, 0.9894, 0.9973], ["Ge", 0.9801, 0.8099, 0.9981], ["Ge", 0.3116, 0.3995, 0.9864], ["Ge", 0.4983, 0.289, 0.9994], ["Ge", 0.7401, 0.9882, 0.9956], ["Ge", 0.4843, 0.7523, 0.0124], ["Ge", 0.7993, 0.4758, 0.992], ["Nd", 0.2343, 0.6944, 0.9567], ["Nd", 0.1435, 0.7354, 0.6805], ["O", 0.0633, 0.5761, 0.9418], ["O", 0.5635, 0.8601, 0.7076], ["O", 0.934, 0.3764, 0.6729], ["Nd", 0.0805, 0.0076, 0.9068], ["Nd", 0.3656, 0.2694, 0.7179], ["Nd", 0.7657, 0.795, 0.7009], ["O", 0.7064, 0.6731, 0.7504], ["B", 0.9866, 0.7981, 0.8407], ["Nd", 0.7441, 0.2158, 0.9169], ["O", 0.3963, 0.2103, 0.8441], ["Nd", 0.5119, 0.2641, 0.4906], ["B", 0.7783, 0.1779, 0.54], ["O", 0.4921, 0.1257, 0.6783], ["O", 0.834, 0.0037, 0.696], ["N", 0.926, 0.8681, 0.8687], ["O", 0.1394, 0.1235, 0.4442], ["O", 0.7129, 0.8895, 0.8733], ["Nd", 0.9042, 0.6736, 0.9132], ["O", 0.3125, 0.3495, 0.7809], ["O", 0.2614, 0.5461, 0.5589], ["Nd", 0.1704, 0.4876, 0.7591], ["Nd", 0.2026, 0.0419, 0.609], ["Nd", 0.3217, 0.5314, 0.4953], ["O", 0.7177, 0.3429, 0.4651], ["O", 0.1635, 0.5465, 0.697], ["O", 0.5406, 0.2899, 0.9473], ["Nd", 0.0719, 0.3818, 0.9262], ["N", 0.6131, 0.1474, 0.4375], ["Nd", 0.843, 0.5132, 0.7208], ["Nd", 0.2091, 0.1896, 0.8103], ["N", 0.9647, 0.7193, 0.7268], ["Nd", 0.8357, 0.3623, 0.6089], ["Nd", 0.1384, 0.4212, 0.6463], ["O", 0.9826, 0.4479, 0.4759], ["O", 0.054, 0.8171, 0.9507], ["O", 0.2552, 0.3058, 0.9475], ["O", 0.7006, 0.4993, 0.573], ["Nd", 0.5485, 0.5299, 0.9236], ["O", 0.0528, 0.7066, 0.859], ["Nd", 0.651, 0.0596, 0.72], ["O", 0.5881, 0.2241, 0.7643], ["O", 0.4234, 0.844, 0.8042], ["N", 0.644, 0.6252, 0.4499], ["O", 0.4689, 0.4407, 0.4546], ["Nd", 0.8933, 0.0393, 0.7978], ["B", 0.7004, 0.2752, 0.7626], ["O", 0.1735, 0.1126, 0.5431], ["O", 0.8235, 0.0662, 0.5485], ["Nd", 0.2225, 0.9477, 0.4997], ["O", 0.0118, 0.1583, 0.9547], ["B", 0.0974, 0.5957, 0.8451], ["O", 0.1139, 0.8452, 0.5409], ["Nd", 0.3853, 0.179, 0.9098], ["O", 0.3823, 0.862, 0.9879], ["B", 0.3945, 0.5273, 0.6809], ["O", 0.6792, 0.8503, 0.5315], ["O", 0.4732, 0.6586, 0.5312], ["Nd", 0.9963, 0.1856, 0.7072], ["O", 0.0431, 0.1045, 0.645], ["O", 0.7753, 0.6364, 0.6596], ["O", 0.7576, 0.5436, 0.9464], ["O", 0.2684, 0.7578, 0.7377], ["O", 0.9013, 0.8415, 0.5913], ["Nd", 0.8614, 0.0189, 0.6254], ["O", 0.148, 0.6033, 0.4443], ["O", 0.657, 0.1872, 0.5358], ["O", 0.0144, 0.9496, 0.4703], ["O", 0.6712, 0.3348, 0.8637], ["Nd", 0.4723, 0.695, 0.7439], ["O", 0.5481, 0.7001, 0.9682], ["N", 0.9855, 0.8171, 0.7982], ["O", 0.1894, 0.6026, 0.8197], ["B", 0.0035, 0.2424, 0.8605], ["O", 0.4096, 0.4897, 0.7197], ["Nd", 0.7828, 0.4933, 0.5069], ["O", 0.0797, 0.616, 0.6271], ["Nd", 0.069, 0.2759, 0.5252], ["O", 0.9671, 0.4644, 0.7695], ["Nd", 0.8499, 0.4225, 0.8287], ["O", 0.1121, 0.2184, 0.8771], ["Nd", 0.375, 0.6742, 0.8492], ["Nd", 0.458, 0.8482, 0.6488], ["B", 0.4693, 0.7474, 0.5596], ["B", 0.8211, 0.9406, 0.8734], ["O", 0.34, 0.0776, 0.7707], ["Nd", 0.4602, 0.5035, 0.5884], ["Nd", 0.0826, 0.6547, 0.564], ["O", 0.6994, 0.9723, 0.7822], ["O", 0.8415, 0.0612, 0.8745], ["Nd", 0.5467, 0.8696, 0.9216], ["O", 0.4814, 0.0194, 0.8832], ["O", 0.3644, 0.4453, 0.6518], ["O", 0.4336, 0.0492, 0.6142], ["O", 0.1658, 0.3012, 0.7125], ["O", 0.4458, 0.3954, 0.5354], ["O", 0.4349, 0.8598, 0.5503], ["O", 0.7954, 0.2053, 0.7509], ["Nd", 0.7452, 0.705, 0.5944], ["O", 0.0468, 0.4975, 0.8601], ["O", 0.4175, 0.6438, 0.6714], ["Nd", 0.223, 0.9076, 0.7815], ["O", 0.8096, 0.6077, 0.8538], ["O", 0.517, 0.599, 0.8025], ["O", 0.3507, 0.5223, 0.9565], ["O", 0.2589, 0.3095, 0.4748], ["O", 0.5657, 0.6981, 0.8809], ["O", 0.9831, 0.2267, 0.8209], ["Nd", 0.505, 0.3866, 0.819], ["Nd", 0.5032, 0.0336, 0.8162], ["N", 0.6659, 0.0441, 0.9541], ["O", 0.0628, 0.064, 0.7603], ["Nd", 0.8915, 0.8718, 0.5222], ["O", 0.9204, 0.2984, 0.8836], ["O", 0.0381, 0.3736, 0.5821], ["O", 0.4283, 0.4819, 0.872], ["O", 0.7132, 0.3925, 0.7711], ["O", 0.5135, 0.7149, 0.5963], ["O", 0.8516, 0.2754, 0.5378], ["O", 0.8837, 0.6544, 0.5349], ["O", 0.2553, 0.873, 0.6427], ["O", 0.4497, 0.0026, 0.4709], ["O", 0.7611, 0.1915, 0.622], ["Nd", 0.6821, 0.7273, 0.8227], ["B", 0.9765, 0.76, 0.7632], ["O", 0.8478, 0.8749, 0.9788], ["Nd", 0.6018, 0.0043, 0.569], ["N", 0.3192, 0.7604, 0.4701], ["Nd", 0.5285, 0.8039, 0.4826], ["O", 0.3124, 0.1856, 0.6485], ["O", 0.3349, 0.7619, 0.9081], ["N", 0.8759, 0.3466, 0.9725], ["B", 0.4167, 0.1245, 0.6464], ["O", 0.6678, 0.9007, 0.6242], ["O", 0.2576, 0.0277, 0.9474], ["O", 0.1762, 0.0003, 0.8446]]}, "structure_after_r2scan": {"lattice_angstrom": [[11.361, 0.0, 0.0], [0.0, 11.361, 0.0], [0.0, 0.0, 33.587]], "sites_fractional": [["Ge", 0.0246, 0.0128, 0.4256], ["Ge", 0.2211, 0.2436, 0.4296], ["Ge", 0.0229, 0.5071, 0.4278], ["Ge", 0.2448, 0.7213, 0.4279], ["Ge", 0.5115, 0.0292, 0.4286], ["Ge", 0.7133, 0.2457, 0.4263], ["Ge", 0.5454, 0.5257, 0.4248], ["Ge", 0.7513, 0.7425, 0.4342], ["Ge", 0.1205, 0.3722, 0.3805], ["Ge", 0.3701, 0.1329, 0.3846], ["Ge", 0.1321, 0.8688, 0.3825], ["Ge", 0.3849, 0.6221, 0.3815], ["Ge", 0.6296, 0.3827, 0.3769], ["Ge", 0.8711, 0.1293, 0.387], ["Ge", 0.6269, 0.8724, 0.3863], ["Ge", 0.8763, 0.6295, 0.3853], ["Ge", 0.995, 0.2468, 0.3399], ["Ge", 0.2525, 0.0012, 0.3404], ["Ge", 0.0001, 0.7494, 0.3403], ["Ge", 0.2532, 0.4982, 0.34], ["Ge", 0.4972, 0.2523, 0.3397], ["Ge", 0.7484, 0.9995, 0.3423], ["Ge", 0.5022, 0.7546, 0.34], ["Ge", 0.7595, 0.5057, 0.3386], ["Ge", 0.125, 0.125, 0.296], ["Ge", 0.375, 0.375, 0.296], ["Ge", 0.125, 0.625, 0.296], ["Ge", 0.375, 0.875, 0.296], ["Ge", 0.625, 0.125, 0.296], ["Ge", 0.875, 0.375, 0.296], ["Ge", 0.625, 0.625, 0.296], ["Ge", 0.875, 0.875, 0.296], ["Ge", 0.0, 0.0, 0.2537], ["Ge", 0.25, 0.25, 0.2537], ["Ge", 0.0, 0.5, 0.2537], ["Ge", 0.25, 0.75, 0.2537], ["Ge", 0.5, 0.0, 0.2537], ["Ge", 0.75, 0.25, 0.2537], ["Ge", 0.5, 0.5, 0.2537], ["Ge", 0.75, 0.75, 0.2537], ["Ge", 0.125, 0.375, 0.2114], ["Ge", 0.375, 0.125, 0.2114], ["Ge", 0.125, 0.875, 0.2114], ["Ge", 0.375, 0.625, 0.2114], ["Ge", 0.625, 0.375, 0.2114], ["Ge", 0.875, 0.125, 0.2114], ["Ge", 0.625, 0.875, 0.2114], ["Ge", 0.875, 0.625, 0.2114], ["Ge", 0.0, 0.25, 0.1691], ["Ge", 0.25, 0.0, 0.1691], ["Ge", 0.0, 0.75, 0.1691], ["Ge", 0.25, 0.5, 0.1691], ["Ge", 0.5, 0.25, 0.1691], ["Ge", 0.75, 0.0, 0.1691], ["Ge", 0.5, 0.75, 0.1691], ["Ge", 0.75, 0.5, 0.1691], ["Ge", 0.125, 0.125, 0.1268], ["Ge", 0.375, 0.375, 0.1268], ["Ge", 0.125, 0.625, 0.1268], ["Ge", 0.375, 0.875, 0.1268], ["Ge", 0.625, 0.125, 0.1268], ["Ge", 0.875, 0.375, 0.1268], ["Ge", 0.625, 0.625, 0.1268], ["Ge", 0.875, 0.875, 0.1268], ["Ge", 0.9968, 0.0058, 0.0847], ["Ge", 0.2535, 0.2467, 0.0821], ["Ge", 0.0079, 0.5005, 0.0806], ["Ge", 0.2405, 0.7546, 0.0833], ["Ge", 0.5014, 0.9993, 0.085], ["Ge", 0.7459, 0.253, 0.0833], ["Ge", 0.5032, 0.4971, 0.0836], ["Ge", 0.7554, 0.7425, 0.0827], ["Ge", 0.1363, 0.3722, 0.0367], ["Ge", 0.3918, 0.1278, 0.0387], ["Ge", 0.1284, 0.8968, 0.0396], ["Ge", 0.3675, 0.6196, 0.0448], ["Ge", 0.6377, 0.3888, 0.0374], ["Ge", 0.8601, 0.1166, 0.0425], ["Ge", 0.6255, 0.873, 0.0454], ["Ge", 0.8882, 0.6293, 0.0352], ["Ge", 0.9734, 0.2452, 0.9997], ["Ge", 0.2856, 0.9887, 0.9943], ["Ge", 0.9759, 0.8074, 0.9968], ["Ge", 0.305, 0.4042, 0.9841], ["Ge", 0.4873, 0.2859, 0.9979], ["Ge", 0.7384, 0.9873, 0.9965], ["Ge", 0.4825, 0.7589, 0.0063], ["Ge", 0.7949, 0.4793, 0.9902], ["Nd", 0.2059, 0.6818, 0.9499], ["Nd", 0.1291, 0.713, 0.6829], ["O", 0.0431, 0.5713, 0.9343], ["O", 0.5379, 0.8356, 0.704], ["O", 0.9026, 0.3493, 0.6741], ["Nd", 0.1003, 0.9898, 0.9013], ["Nd", 0.3366, 0.2526, 0.719], ["Nd", 0.7392, 0.7688, 0.6966], ["O", 0.6797, 0.6521, 0.7483], ["B", 0.9725, 0.7946, 0.8347], ["Nd", 0.6957, 0.1904, 0.9052], ["O", 0.3638, 0.2089, 0.8431], ["Nd", 0.5471, 0.2817, 0.5021], ["B", 0.7868, 0.1363, 0.5442], ["O", 0.4833, 0.1255, 0.6839], ["O", 0.8034, 0.9751, 0.6988], ["N", 0.9345, 0.8887, 0.8604], ["O", 0.1352, 0.1156, 0.4457], ["O", 0.7382, 0.8427, 0.8865], ["Nd", 0.8736, 0.6705, 0.9066], ["O", 0.2817, 0.34, 0.7813], ["O", 0.2311, 0.5429, 0.5576], ["Nd", 0.1251, 0.4603, 0.7632], ["Nd", 0.1896, 0.0192, 0.6127], ["Nd", 0.3087, 0.518, 0.4961], ["O", 0.7228, 0.3419, 0.4682], ["O", 0.1587, 0.532, 0.7052], ["O", 0.5247, 0.2799, 0.9456], ["Nd", 0.0442, 0.3723, 0.9214], ["N", 0.5981, 0.1518, 0.4443], ["Nd", 0.8011, 0.489, 0.7199], ["Nd", 0.1777, 0.1791, 0.809], ["N", 0.9404, 0.7068, 0.722], ["Nd", 0.8307, 0.3215, 0.6062], ["Nd", 0.1021, 0.4045, 0.6544], ["O", 0.977, 0.444, 0.4728], ["O", 0.045, 0.819, 0.949], ["O", 0.2435, 0.3372, 0.941], ["O", 0.7424, 0.4719, 0.5657], ["Nd", 0.5381, 0.5458, 0.9183], ["O", 0.0166, 0.6927, 0.8536], ["Nd", 0.6235, 0.0272, 0.7234], ["O", 0.5601, 0.1933, 0.77], ["O", 0.3995, 0.8446, 0.8046], ["N", 0.6417, 0.6282, 0.4523], ["O", 0.4735, 0.4412, 0.4614], ["Nd", 0.8651, 0.0193, 0.7978], ["B", 0.6708, 0.246, 0.7649], ["O", 0.1783, 0.0995, 0.5464], ["O", 0.8167, 0.0216, 0.5549], ["Nd", 0.2061, 0.9452, 0.5008], ["O", 0.035, 0.1741, 0.9587], ["B", 0.0692, 0.584, 0.8413], ["O", 0.1016, 0.8549, 0.545], ["Nd", 0.3695, 0.1915, 0.9078], ["O", 0.3694, 0.8552, 0.984], ["B", 0.3701, 0.4983, 0.6814], ["O", 0.6772, 0.8193, 0.535], ["O", 0.4597, 0.6376, 0.5324], ["Nd", 0.9689, 0.1619, 0.7083], ["O", 0.0281, 0.0664, 0.6504], ["O", 0.7528, 0.6057, 0.6592], ["O", 0.7453, 0.542, 0.9445], ["O", 0.2612, 0.7652, 0.7333], ["O", 0.9012, 0.8052, 0.5957], ["Nd", 0.853, 0.9819, 0.6299], ["O", 0.1488, 0.5947, 0.4425], ["O", 0.6674, 0.1582, 0.5387], ["O", 0.0074, 0.9428, 0.4718], ["O", 0.6355, 0.3306, 0.859], ["Nd", 0.4458, 0.6748, 0.7387], ["O", 0.5496, 0.7158, 0.9621], ["N", 0.9641, 0.8103, 0.7927], ["O", 0.1667, 0.5943, 0.8181], ["B", 0.9668, 0.2214, 0.86], ["O", 0.4116, 0.4642, 0.7178], ["Nd", 0.7994, 0.5081, 0.5028], ["O", 0.0657, 0.5909, 0.6327], ["Nd", 0.0741, 0.2617, 0.5315], ["O", 0.9256, 0.4484, 0.7694], ["Nd", 0.8186, 0.4092, 0.8276], ["O", 0.0765, 0.194, 0.8759], ["Nd", 0.3511, 0.6755, 0.8453], ["Nd", 0.4381, 0.8118, 0.6436], ["B", 0.4732, 0.7142, 0.5638], ["B", 0.8183, 0.9258, 0.8738], ["O", 0.3139, 0.0786, 0.767], ["Nd", 0.392, 0.4917, 0.5929], ["Nd", 0.0744, 0.6718, 0.5729], ["O", 0.665, 0.9404, 0.7884], ["O", 0.7925, 0.0435, 0.8686], ["Nd", 0.5535, 0.8821, 0.9167], ["O", 0.5154, 0.0568, 0.8836], ["O", 0.3255, 0.4137, 0.6547], ["O", 0.4341, 0.0194, 0.6226], ["O", 0.1313, 0.2815, 0.7158], ["O", 0.4179, 0.377, 0.5409], ["O", 0.4486, 0.8324, 0.5612], ["O", 0.7639, 0.1735, 0.7528], ["Nd", 0.7426, 0.6739, 0.5948], ["O", 0.0196, 0.4817, 0.8541], ["O", 0.3837, 0.615, 0.6687], ["Nd", 0.2092, 0.9075, 0.7769], ["O", 0.775, 0.5963, 0.8515], ["O", 0.4901, 0.5933, 0.7999], ["O", 0.3593, 0.5413, 0.9653], ["O", 0.2312, 0.3185, 0.4751], ["O", 0.5368, 0.7091, 0.8771], ["O", 0.9472, 0.2081, 0.8204], ["Nd", 0.472, 0.3841, 0.8167], ["Nd", 0.4705, 0.0372, 0.8153], ["N", 0.6589, 0.035, 0.9553], ["O", 0.0447, 0.0549, 0.763], ["Nd", 0.8884, 0.8545, 0.5243], ["O", 0.8857, 0.2813, 0.8834], ["O", 0.0345, 0.3342, 0.5908], ["O", 0.4087, 0.4864, 0.8717], ["O", 0.6831, 0.3654, 0.7706], ["O", 0.5127, 0.6651, 0.599], ["O", 0.8721, 0.2211, 0.5401], ["O", 0.9055, 0.652, 0.5329], ["O", 0.2344, 0.8354, 0.6359], ["O", 0.4453, 0.9788, 0.4737], ["O", 0.7477, 0.1456, 0.6188], ["Nd", 0.6517, 0.7204, 0.8163], ["B", 0.9538, 0.7511, 0.7577], ["O", 0.8399, 0.8684, 0.9822], ["Nd", 0.6061, 0.9816, 0.5764], ["N", 0.3083, 0.7502, 0.4748], ["Nd", 0.5215, 0.7897, 0.4896], ["O", 0.2952, 0.1433, 0.6553], ["O", 0.2836, 0.7665, 0.9011], ["N", 0.8872, 0.3593, 0.9745], ["B", 0.4078, 0.0976, 0.6535], ["O", 0.665, 0.8597, 0.6266], ["O", 0.2665, 0.0358, 0.9444], ["O", 0.196, 0.9952, 0.8434]]}, "definitions": "The barrier for holes is the channel's valence edge less the insulator's, and that for electrons is the insulator's conduction edge less the channel's. By our own rule, the glass's valence edge passes over one filled level for every 20 anions, which in oxides usually puts it 0.2 to 0.7 eV under the highest, and with nitrogen can put it further. Its conduction edge passes over up to as many empty levels that are spread over fewer than ten atoms.", "notes_on_the_results": {"why_null": "Most of this design's stacks have no gap, so charge can cross their interfaces and pin the line-up. The mean barriers are left null, as are those of each stack with no gap."}, "run_times": ["r²SCAN and HSE06 on the channel's crystal in our DFT code (8 atoms): 44 s on 16 vCPUs (Intel Xeon).", "melt, quench and vibrations of the glass with PET-MAD, 6 runs (97 atoms): 2,103 to 2,164 s each on 4 vCPUs (AMD EPYC).", "r²SCAN relaxation of the glass in our DFT code, 6 runs (97 atoms): 288 to 795 s each on 16 vCPUs (AMD EPYC).", "levels of the glass in our DFT code, once with HSE06 and twice with dielectric-dependent PBE0, 6 runs (97 atoms): 206 to 403 s each on 16 vCPUs (AMD EPYC, Intel Xeon).", "melt and quench of the insulator on the channel with PET-MAD, 10 runs (225 atoms): 506 to 1,384 s each on 16 vCPUs (AMD EPYC, Intel Xeon).", "r²SCAN relaxation of the stack in our DFT code, 10 runs (225 atoms): 424 to 738 s each on 16 vCPUs (AMD EPYC)."]}